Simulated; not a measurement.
{"material": "amorphous SiO₂/largely crystalline HfO₂ with an oxide layer of 50% Dy and 50% La, at 3.6×10¹⁴ cations/cm²", "family": "thinner and thicker dipole layers between amorphous silica and largely crystalline hafnia", "design": {"dopant": "La", "codopant": "Dy", "share": 50, "cations": 4}, "added_cations_1e14_per_cm2": {"Dy": 1.81, "La": 1.81}, "method": "Learned potentials made this structure. NEP89 quenched the two films, and PET-MAD relaxed them, and then, with every mass set to 25 u, melted the middle of the stack at 5000 K, held it at 3200 K for 4.5 ps, cooled it to 1400 K in 9 ps and then to 100 K, and relaxed it. r²SCAN in our DFT code at 500 eV (PAW, Γ point, dipole correction) then relaxed it for up to 12 steps, towards 0.12 eV/Å. Atoms tagged 0 stayed where the potentials put them, and those tagged 2 moved as one body. The undoped stacks' and crystalline oxides' values were calculated beforehand in our DFT code, with the same PAW files. A threshold shift is the vacuum step of a blank, which is the same stack with a layer of HfO₂, less this stack's. The learned potential is poor for open 4f shells, so it melted Y in place of Dy, and only the DFT relaxation tells the two apart. There Dy is trivalent, with its 4f electrons held in the core, so their levels are left out of the gap. The blank's layer has as many cations as this one. What HSE06 adds to the blank is taken from a blank with eight. No cell was tested for whether bonds still join the silica to the hafnia.", "check_against_measurements": "At this dose the method failed its check. With La, Al and Y, mean shifts from the blank were 0.165 V off, where predicting no shift gives 0.166, though the three came out in the measured order. From the stack with no layer, which wasn't the check's zero, they were 0.05 V off. The measured values were interpolated or scaled from other doses, and the other elements and quantities are unchecked at this one. Measured with Dy alone, in other stacks: about −0.25 V from a 1 nm cap, of which an unknown share reached the interface (Van Elshocht et al., Journal of Vacuum Science and Technology B 27, 209, 2009). Measured with La alone, in other stacks: −55 mV for each 10¹⁴/cm² (Suarez-Segovia et al., IEEE Electron Device Letters), and −0.35 V from a cap of unknown dose (Sato et al., VLSI Symposium 2008).", "limits": "There is no silicon channel, gate metal or fixed charge, and the layer was put at the interface by hand. The potentials have no explicit long-range electrostatics. PET-MAD's energies favour large dipoles more than r²SCAN's do, so it probably exaggerates differences between layers. The slab's free faces can set its gap. The melt's height is fixed by an assumed volume for each oxide, which the added thickness mostly repeats.", "note": "This is one small glass. Its step scatters from glass to glass by 0.6 to 1.2 V, depending on the layer, so only the mean of many is a prediction. A state's shares are as our DFT code divides it among the atoms, and another division would give other shares.", "caution": "Some of these results are doubtful; see the notes after them.", "zero_of_the_shifts": "The blank only adds HfO₂ to HfO₂, which should shift nothing, yet its vacuum step lies 0.21 ± 0.05 V from that of the stack with no layer, for an unknown cause. So the zero of these shifts is unsure by about that much, and those from the blank were mostly more negative than the measured ones.", "threshold_shift_of_all_cells_V": {"mean": -0.312, "standard_error": 0.072, "cells": 128, "mean_from_the_stack_with_no_layer": -0.099}, "r2SCAN": {"vacuum_step_hafnia_less_silica_eV": -1.519, "slab_gap_eV": 3.271, "highest_filled_state_shares": {"O": 0.95, "Si": 0.0, "Hf": 0.05, "Dy": 0.0, "La": 0.0}, "lowest_empty_state_shares": {"O": 0.46, "Si": 0.0, "Hf": 0.54, "Dy": 0.0, "La": 0.0}, "threshold_shift_V": -0.471, "largest_force_left_eV_per_angstrom": 0.077, "dopants": {"Dy": {"effective_coordination_number": 5.84, "oxygen_bond_angstrom": 2.311, "share_of_its_oxygens_on_Si": 0.33, "share_of_its_oxygens_on_Hf": 0.75}, "La": {"effective_coordination_number": 4.97, "oxygen_bond_angstrom": 2.391, "share_of_its_oxygens_on_Si": 0.27, "share_of_its_oxygens_on_Hf": 0.73}}, "Si_O_Si_bridges": 44, "oxygens_on_one_Si": 8, "O_O_bonds": 0}, "structure_from_the_learned_potentials": {"cell_angstrom": [10.5, 10.5, 28.0], "elements": "O O O Si O O O Si Si Si O O O O Si O O O O O O O O O O Si Si O O O Si Si O Si O O Si O O O Si Si Si O Si O O Si O O O O O O O O Si O Si O O Si Si O Si O Si Si O Si O O O Hf O O Hf O O Hf O O O Hf O O Hf Hf Hf O O Hf Hf O O O Hf Hf O O O O O O O Hf O Hf Hf Hf O O O O O O O Hf O O Hf O O Hf O Hf O O O Hf Hf O Hf O O O O O O O O Hf Hf O O O Dy La O O O Dy La O", "tags": "1001110110101101100000101001101011100010000010100111001000101100001101112212211111121222211122112122221221111212122211112211211111112121122221211111111111", "positions_angstrom": [[8.972, 10.01, 12.222], [8.244, 7.063, 5.259], [1.873, 1.411, 7.078], [3.223, 5.232, 11.194], [9.383, 7.864, 16.853], [2.432, 6.313, 10.256], [1.326, 9.439, 7.347], [6.261, 6.144, 10.698], [9.731, 2.704, 9.67], [7.905, 9.722, 8.554], [7.209, 3.374, 12.425], [9.821, 8.393, 6.537], [7.095, 5.948, 12.09], [3.099, 3.82, 10.388], [4.308, 3.884, 6.467], [3.022, 1.397, 11.137], [5.773, 3.024, 10.156], [9.495, 9.501, 8.884], [7.973, 9.884, 5.343], [5.726, 4.216, 5.744], [7.394, 2.097, 5.611], [3.8, 10.243, 7.572], [8.197, 4.835, 14.299], [7.485, 3.846, 7.66], [7.227, 5.744, 9.446], [7.238, 3.66, 6.047], [0.405, 1.994, 6.827], [0.402, 2.328, 10.708], [4.86, 5.372, 10.928], [1.698, 5.361, 7.814], [5.163, 8.414, 11.944], [2.68, 9.256, 8.195], [4.579, 7.533, 13.134], [2.749, 10.29, 11.134], [8.311, 2.164, 10.249], [7.784, 0.582, 7.673], [1.443, 4.853, 6.283], [3.001, 4.612, 5.773], [0.073, 2.665, 15.085], [8.394, 4.509, 5.269], [8.338, 4.94, 8.518], [3.43, 1.327, 7.468], [1.965, 6.646, 8.753], [0.536, 7.417, 8.81], [7.468, 10.131, 11.616], [4.382, 4.26, 8.071], [9.454, 4.298, 9.506], [0.031, 8.687, 7.94], [7.431, 8.528, 7.516], [2.313, 9.685, 9.713], [4.039, 9.497, 11.6], [6.48, 9.184, 12.535], [0.649, 3.451, 6.19], [0.347, 5.81, 5.48], [7.273, 9.792, 10.029], [4.195, 2.248, 6.38], [9.213, 5.822, 5.795], [9.158, 5.789, 7.422], [6.983, 4.787, 13.229], [9.852, 1.128, 5.947], [1.384, 0.057, 12.074], [1.522, 1.734, 11.697], [8.248, 0.815, 6.12], [3.086, 7.684, 8.134], [8.273, 8.459, 6.1], [10.147, 2.132, 8.223], [9.213, 9.705, 13.871], [4.316, 3.32, 9.439], [3.798, 1.894, 8.94], [6.949, 2.45, 11.099], [2.682, 5.206, 12.68], [5.727, 7.673, 10.617], [9.248, 1.122, 20.465], [5.325, 9.958, 21.166], [6.51, 9.387, 19.425], [4.051, 2.816, 22.364], [5.524, 6.279, 20.854], [5.16, 6.927, 18.372], [9.645, 7.965, 20.188], [2.308, 4.217, 18.812], [1.323, 4.371, 17.085], [3.788, 9.918, 18.228], [6.818, 9.739, 17.037], [2.944, 7.841, 22.11], [1.471, 8.206, 17.107], [1.156, 4.492, 20.671], [5.418, 2.745, 20.823], [7.878, 1.079, 22.002], [0.487, 6.488, 20.653], [9.194, 1.067, 16.957], [6.666, 1.033, 11.806], [10.402, 9.709, 17.056], [2.704, 4.494, 21.973], [3.505, 9.796, 22.559], [9.008, 3.837, 20.197], [8.936, 3.627, 17.038], [0.086, 2.69, 20.93], [2.581, 0.868, 18.574], [6.124, 8.227, 21.655], [6.973, 6.066, 22.351], [3.91, 4.399, 20.328], [6.439, 4.464, 20.447], [1.473, 0.883, 16.751], [8.838, 9.6, 21.964], [1.25, 8.436, 21.201], [8.549, 6.651, 15.312], [0.077, 10.117, 14.756], [7.971, 4.444, 18.524], [7.469, 0.497, 18.428], [8.099, 7.7, 21.525], [4.13, 8.122, 16.14], [9.247, 2.748, 22.483], [7.347, 6.791, 19.8], [1.573, 2.824, 22.536], [1.675, 6.25, 22.415], [1.228, 0.833, 20.995], [3.507, 0.114, 14.507], [4.767, 6.666, 14.889], [9.078, 9.824, 18.661], [6.815, 2.695, 18.455], [10.336, 9.929, 20.402], [3.978, 7.869, 20.452], [7.59, 5.926, 17.242], [6.894, 7.799, 17.99], [6.262, 0.136, 22.741], [3.424, 7.981, 17.971], [3.459, 5.392, 15.655], [1.028, 2.545, 19.002], [2.189, 6.301, 18.772], [0.509, 6.43, 17.252], [0.13, 2.606, 17.023], [0.007, 5.891, 15.395], [8.01, 4.392, 21.849], [6.589, 7.396, 15.474], [6.541, 1.017, 20.437], [10.065, 5.733, 18.845], [6.227, 1.856, 15.491], [6.772, 2.831, 22.332], [9.403, 6.125, 21.861], [3.928, 1.019, 20.488], [4.129, 6.107, 22.373], [1.869, 1.052, 14.643], [2.804, 1.215, 22.134], [2.852, 2.703, 15.283], [1.044, 10.072, 18.781], [8.053, 0.187, 14.456], [8.285, 2.277, 15.062], [4.769, 3.387, 16.162], [8.953, 8.125, 14.067], [3.518, 2.714, 18.198], [1.527, 2.47, 13.091], [1.705, 4.422, 14.497], [5.68, 10.045, 15.002], [5.648, 4.861, 14.14]]}, "structure_after_r2SCAN": {"cell_angstrom": [10.5, 10.5, 28.0], "elements": "O O O Si O O O Si Si Si O O O O Si O O O O O O O O O O Si Si O O O Si Si O Si O O Si O O O Si Si Si O Si O O Si O O O O O O O O Si O Si O O Si Si O Si O Si Si O Si O O O Hf O O Hf O O Hf O O O Hf O O Hf Hf Hf O O Hf Hf O O O Hf Hf O O O O O O O Hf O Hf Hf Hf O O O O O O O Hf O O Hf O O Hf O Hf O O O Hf Hf O Hf O O O O O O O O Hf Hf O O O Dy La O O O Dy La O", "tags": "1001110110101101100000101001101011100010000010100111001000101100001101112212211111121222211122112122221221111212122211112211211111112121122221211111111111", "positions_angstrom": [[8.981, 10.064, 12.12], [8.244, 7.063, 5.259], [1.873, 1.411, 7.078], [3.239, 5.253, 11.184], [9.327, 7.925, 16.74], [2.424, 6.316, 10.255], [1.326, 9.439, 7.347], [6.256, 6.172, 10.649], [9.725, 2.708, 9.662], [7.905, 9.722, 8.554], [7.168, 3.383, 12.412], [9.821, 8.393, 6.537], [7.089, 5.977, 12.04], [3.102, 3.836, 10.387], [4.308, 3.884, 6.467], [3.046, 1.428, 11.112], [5.774, 3.036, 10.132], [9.495, 9.501, 8.884], [7.973, 9.884, 5.343], [5.726, 4.216, 5.744], [7.394, 2.097, 5.611], [3.8, 10.243, 7.572], [8.16, 4.871, 14.24], [7.485, 3.846, 7.66], [7.229, 5.761, 9.416], [7.238, 3.66, 6.047], [0.405, 1.994, 6.827], [0.416, 2.345, 10.674], [4.866, 5.39, 10.886], [1.698, 5.361, 7.814], [5.164, 8.436, 11.871], [2.68, 9.256, 8.195], [4.546, 7.546, 13.031], [2.759, 10.326, 11.122], [8.312, 2.17, 10.262], [7.784, 0.582, 7.673], [1.443, 4.853, 6.283], [3.001, 4.612, 5.773], [0.037, 2.732, 14.969], [8.394, 4.509, 5.269], [8.338, 4.94, 8.518], [3.43, 1.327, 7.468], [1.965, 6.646, 8.753], [0.536, 7.417, 8.81], [7.456, 10.155, 11.575], [4.382, 4.26, 8.071], [9.447, 4.301, 9.51], [0.031, 8.687, 7.94], [7.431, 8.528, 7.516], [2.31, 9.697, 9.713], [4.075, 9.56, 11.558], [6.496, 9.17, 12.479], [0.649, 3.451, 6.19], [0.347, 5.81, 5.48], [7.24, 9.806, 10.002], [4.195, 2.248, 6.38], [9.213, 5.822, 5.795], [9.158, 5.789, 7.422], [6.946, 4.819, 13.175], [9.852, 1.128, 5.947], [1.399, 0.113, 12.069], [1.549, 1.784, 11.658], [8.248, 0.815, 6.12], [3.086, 7.684, 8.134], [8.273, 8.459, 6.1], [10.147, 2.132, 8.223], [9.208, 9.786, 13.772], [4.312, 3.324, 9.434], [3.798, 1.894, 8.94], [6.932, 2.456, 11.084], [2.738, 5.256, 12.682], [5.713, 7.695, 10.54], [9.206, 1.193, 20.318], [5.282, 10.029, 21.019], [6.468, 9.461, 19.286], [4.008, 2.887, 22.216], [5.481, 6.35, 20.706], [5.13, 7.004, 18.233], [9.607, 8.035, 20.036], [2.262, 4.298, 18.663], [1.254, 4.445, 16.951], [3.718, 9.97, 18.139], [6.793, 9.809, 16.897], [2.902, 7.912, 21.963], [1.424, 8.272, 16.974], [1.114, 4.563, 20.523], [5.375, 2.817, 20.676], [7.836, 1.15, 21.854], [0.444, 6.559, 20.506], [9.142, 1.149, 16.843], [6.624, 1.037, 11.775], [10.359, 9.776, 16.929], [2.662, 4.566, 21.826], [3.462, 9.867, 22.411], [8.966, 3.897, 20.056], [8.901, 3.698, 16.92], [0.043, 2.761, 20.783], [2.529, 0.937, 18.465], [6.081, 8.298, 21.508], [6.93, 6.137, 22.204], [3.868, 4.47, 20.181], [6.396, 4.535, 20.299], [1.425, 0.947, 16.637], [8.796, 9.671, 21.817], [1.207, 8.508, 21.053], [8.509, 6.726, 15.195], [0.062, 10.18, 14.663], [7.95, 4.551, 18.392], [7.429, 0.588, 18.279], [8.057, 7.772, 21.378], [4.103, 8.22, 16.015], [9.204, 2.82, 22.336], [7.315, 6.849, 19.652], [1.531, 2.896, 22.388], [1.632, 6.321, 22.267], [1.186, 0.904, 20.848], [3.486, 0.189, 14.4], [4.718, 6.724, 14.806], [9.018, 9.878, 18.519], [6.765, 2.78, 18.319], [10.293, 10.0, 20.255], [3.935, 7.94, 20.305], [7.556, 6.004, 17.086], [6.874, 7.891, 17.867], [6.219, 0.207, 22.594], [3.38, 8.043, 17.833], [3.429, 5.471, 15.664], [0.995, 2.619, 18.868], [2.108, 6.383, 18.674], [0.45, 6.503, 17.123], [0.089, 2.669, 16.901], [-0.035, 5.965, 15.265], [7.968, 4.463, 21.702], [6.541, 7.464, 15.321], [6.499, 1.088, 20.29], [9.985, 5.782, 18.695], [6.203, 1.897, 15.419], [6.729, 2.902, 22.184], [9.36, 6.196, 21.714], [3.885, 1.09, 20.34], [4.087, 6.178, 22.225], [1.85, 1.111, 14.551], [2.761, 1.286, 21.987], [2.81, 2.768, 15.237], [0.986, 10.143, 18.641], [8.061, 0.293, 14.325], [8.249, 2.381, 14.96], [4.752, 3.429, 16.088], [8.926, 8.213, 13.971], [3.471, 2.771, 18.089], [1.556, 2.562, 13.024], [1.672, 4.487, 14.45], [5.672, 10.122, 14.869], [5.606, 4.91, 14.074]]}, "notes_on_the_results": {"known_limit": "Where our DFT code holds a lanthanide's 4f shell in the core, it uses pslibrary's PAW files with an added f projector. That projector was set by agreement with VASP, so a repeat in VASP isn't wholly independent. "}, "run_times": ["melt and quench of 2 cells with the learned potential PET-MAD, 64 runs (154 atoms): 1,974 to 5,751 s each on 4 vCPUs (AMD EPYC, Intel Xeon).", "r²SCAN relaxation in our DFT code, 128 runs (154 atoms): 101 to 719 s each on 16 vCPUs (AMD EPYC, Intel Xeon).", "HSE06 single point in our DFT code, 4 runs (154 atoms): 476 to 935 s each on 16 vCPUs (AMD EPYC, Intel Xeon)."]}